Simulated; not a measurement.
{"formula": "C10H10N2", "space_group": "P2_1", "property": "band gap", "method": {"name": "HSE06, without phonons or spin–orbit coupling, but for the values that name the coupling", "program": "dft", "known_error": ""}, "notes": ["HSE06's band edges were sought on its k-mesh, at points where the ground state's bands lie at or near their edges, and where its own levels pointed to a narrower gap. So a place that symmetry doesn't fix is usually taken from those bands, and is only rough.", "Coordinates of k are in the reciprocal axes of the conventional cell."], "values": {"band_gap_eV": 3.8, "gap_type": "indirect, but nearly direct", "valence_top_at": "zone-boundary point k = (0, 0, 0.5)", "conduction_bottom_at": "Γ", "least_direct_gap_eV": 3.82, "least_direct_gap_at": "near k = (0.04, 0.04, 0.29)", "band_gap_with_spin_orbit_eV": 3.8}, "structure": {"cell": {"a": 5.416, "b": 8.501, "c": 8.684, "beta": 90.81}, "sites": [["C", "2a", 0.0208, 0, 0.4912], ["C", "2a", 0.05, 0.5423, 0.2359], ["C", "2a", 0.0947, 0.0691, 0.6328], ["C", "2a", 0.1383, 0.9628, 0.202], ["C", "2a", 0.164, 0.0227, 0.3644], ["C", "2a", 0.312, 0.1586, 0.6426], ["C", "2a", 0.3145, 0.0714, 0.115], ["C", "2a", 0.3322, 0.7436, 0.802], ["C", "2a", 0.3812, 0.1145, 0.3745], ["C", "2a", 0.4561, 0.1834, 0.5141], ["H", "2a", 0.0496, 0.4662, 0.8442], ["H", "2a", 0.1473, 0.4309, 0.5151], ["H", "2a", 0.2022, 0.8405, 0.196], ["H", "2a", 0.1826, 0.7453, 0.7167], ["H", "2a", 0.2166, 0.1753, 0.0697], ["H", "2a", 0.2538, 0.7182, 0.9143], ["H", "2a", 0.3663, 0.2101, 0.7522], ["H", "2a", 0.4112, 0.0145, 0.021], ["H", "2a", 0.3792, 0.7554, 0.4779], ["H", "2a", 0.421, 0.8595, 0.8049], ["N", "2a", 0.1714, 0.5168, 0.1295], ["N", "2a", 0.4927, 0.1216, 0.2348]], "relaxed_in": "r²SCAN+rVV10", "starting_structure": "a measured one from the Crystallography Open Database"}, "ground_state": {"method": "r²SCAN+rVV10", "program": "dft", "energy_above_hull_meV_per_atom": 187, "band_gap_eV": 3.06, "magnetic_order": "none"}, "notes_on_the_results": {"notes": ["Spin–orbit coupling doesn't change the gap in r²SCAN on this structure, and so is taken not to change HSE06's.", "The remaining notes are on the crystal's structure and ground state.", "Its volume ends 6% smaller than in the measured structure from which it began. The calculation leaves out thermal and zero-point expansion."]}, "run_times": {"this_property": ["HSE06 single point with band energies (44 atoms, 16 k-points, bands at 5 k-points): 48 s on 16 vCPUs (Intel Xeon).", "r²SCAN single point (44 atoms, 24 k-points): 22 s on 4 vCPUs (Intel Xeon).", "r²SCAN single point (44 atoms, 90 k-points): 11 s on 16 vCPUs (Intel Xeon).", "r²SCAN single point with band energies, 2 runs (44 atoms, 24 k-points): 15 s (bands at 27 k-points) and 18 s (bands at 47 k-points) on 16 vCPUs (Intel Xeon).", "r²SCAN+SOC single point with band energies (44 atoms, 24 k-points, with a search for the band edges over many further k-points): 85 s on 16 vCPUs (Intel Xeon).", "Together these used 49 vCPU-minutes.", "Of these, the runs added for a study of the band edges with spin–orbit coupling (methods run: r²SCAN, r²SCAN+SOC) used 36 vCPU-minutes.", "A calculation may also rest on runs that weren't added for it."]}}